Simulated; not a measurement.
{"formula": "Cu2Au4Zn", "space_group": "I4/mmm", "property": "relaxed structure and formation energy", "method": {"name": "r²SCAN", "program": "dft", "known_error": "On alloys and other crystals with few anions or none in our tests, it missed measured formation enthalpies by 0.05 eV per atom and volumes by 1.5% on average. Its competing phases and elements may have used any of our builds. Put on one zero, their energies agreed within 0.13 meV per atom in nine of ten, but about one magnetic run in fifty ended in another state."}, "notes": ["A learned potential took the relaxation's first steps, and DFT finished it. No distortion of lower symmetry was looked for, except any that an order of spins or orbitals brings, so the crystal may be unstable against one.", "The values with spin–orbit coupling rest on a further run, with no atom moved. All the others leave it out.", "The hull is built from a list of measured and predicted phases of these elements, in the same method. Most of those were relaxed by a learned potential and then loosely by DFT, which in a few left the potential's cell as it was.", "In our tests the cohesive energies of 22 transition metals missed by 0.4 eV per atom on average, and a compound carries its elements' errors in proportion.", "The states at the Fermi level are averaged over about 0.1 eV.", "The formation energy is relative to fcc Cu, fcc Au and hcp Zn.", "Our list of phases has no other structure of this formula, so none was compared."], "values": {"formation_energy_eV_per_atom": -0.072, "energy_above_hull_meV_per_atom": 38, "cohesive_energy_eV_per_atom": 3.35, "band_gap_eV": 0.0, "states_at_fermi_level_per_eV_per_atom": 0.23, "unenhanced_sommerfeld_coefficient_mJ_per_K2_per_mol_of_atoms": 0.55, "density_g_per_cm3": 14.25, "volume_Å3_per_atom": 16.32, "magnetic_order": "none", "formation_energy_with_spin_orbit_eV_per_atom": -0.078, "band_gap_with_spin_orbit_eV": 0.0, "states_at_fermi_level_with_spin_orbit_per_eV_per_atom": 0.23, "dimensions_of_bonding": 3, "is_polar": false, "nearest_neighbours_Å": {"Au–Zn": 2.66, "Cu–Au": 2.66}, "neighbours": {"Cu": "8 Au at 2.66 Å and 2 Cu at 2.78 Å", "Au": "2 Zn at 2.66 Å, 4 Cu at 2.66 Å and 6 Au (2 at 2.78 and 4 at 3.21 Å)", "Zn": "8 Au at 2.66 Å [cube]"}, "shortest_distances_of_other_pairs_Å": {"Cu–Zn": 3.21}, "lowest_mixture_of_other_formulas": [{"formula": "CuAu", "space_group": "P4/mmm", "share_of_atoms": 0.429, "formation_energy_eV_per_atom": -0.055, "structure_is_from": "the Materials Project"}, {"formula": "Au3Zn", "space_group": "Cmce", "share_of_atoms": 0.286, "formation_energy_eV_per_atom": -0.149, "structure_is_from": "the Materials Project"}, {"formula": "CuAu2Zn", "space_group": "Fm-3m", "share_of_atoms": 0.286, "formation_energy_eV_per_atom": -0.153, "structure_is_from": "the Materials Project"}], "energy_above_that_mixture_meV_per_atom": 38}, "structure": {"cell": {"a": 6.415, "c": 5.553}, "sites": [["Cu", "4c", 0, 0.5, 0], ["Au", "8f", 0.25, 0.25, 0.25], ["Zn", "2a", 0, 0, 0]], "relaxed_in": "r²SCAN", "before_relaxation": {"source": "a calculated one from the Alexandria database", "space_group": "I4/mmm", "cell": {"a": 6.519, "c": 5.606}, "sites": [["Cu", "4c", 0, 0.5, 0], ["Au", "8f", 0.25, 0.25, 0.25], ["Zn", "2a", 0, 0, 0]]}}, "notes_on_the_results": {"notes": ["No lower state came from starting with parallel spins."]}, "run_times": {"relaxation_and_ground_state": ["The learned potential PET-MAD, first guess at the structure, which DFT may not use (7 atoms): 11 s on 4 vCPUs (AMD EPYC).", "r²SCAN single point, 5 runs (7 atoms): from 5 s (7×7×7 k-mesh, light settings) to 14 s (768 k-points) on 4 vCPUs (AMD EPYC), summing to 47 s.", "r²SCAN relaxation (7 atoms, 7×7×7 k-mesh, 8 steps): 15 s on 4 vCPUs (AMD EPYC).", "r²SCAN relaxation (7 atoms, 768 k-points, 4 steps): 9 s on 16 vCPUs (AMD EPYC).", "r²SCAN single point with band energies (7 atoms, 360 k-points, bands at 197 k-points): 22 s on 4 vCPUs (AMD EPYC).", "r²SCAN single point with density of states (7 atoms, 192 k-points, 1,536-point k-mesh for the density of states): 16 s on 4 vCPUs (AMD EPYC).", "r²SCAN+SOC single point with density of states (7 atoms, 192 k-points, 1,536-point k-mesh for the density of states): 18 s on 16 vCPUs (AMD EPYC).", "Together these used 15 vCPU-minutes."]}}